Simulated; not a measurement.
{"formula": "In2Ta3Se6", "space_group": "P-6m2", "property": "relaxed structure and formation energy", "method": {"name": "r²SCAN+rVV10", "program": "dft", "known_error": "On layered crystals in our tests, it missed measured formation enthalpies by 0.08 eV per atom and volumes by 1.9% on average. Its competing phases and elements may have used any of our builds. Put on one zero, their energies agreed within 0.13 meV per atom in nine of ten, but about one magnetic run in fifty ended in another state."}, "notes": ["A learned potential took the relaxation's first steps, and DFT finished it. No distortion of lower symmetry was looked for, except any that an order of spins or orbitals brings, so the crystal may be unstable against one.", "The values with spin–orbit coupling rest on a further run, with no atom moved. All the others leave it out.", "The hull is built from a list of measured and predicted phases of these elements, in the same method. Most of those were relaxed by a learned potential and then loosely by DFT, which in a few left the potential's cell as it was.", "In our tests the cohesive energies of 22 transition metals missed by 0.4 eV per atom on average, and a compound carries its elements' errors in proportion.", "The states at the Fermi level are averaged over about 0.1 eV.", "A label such as Ta1 counts that element's sites, in the structure's order.", "The formation energy is relative to fcc In, bcc Ta and trigonal Se."], "caution": "Some of these results are doubtful; see the notes after them.", "structure": {"cell": {"a": 3.461, "c": 23.899}, "sites": [["In", "2g", 0, 0, 0.1802], ["Ta", "1a", 0, 0, 0], ["Ta", "2g", 0, 0, 0.3553], ["Se", "2h", "1/3", "2/3", 0.0695], ["Se", "2h", "1/3", "2/3", 0.2853], ["Se", "2h", "1/3", "2/3", 0.4239]], "relaxed_in": "r²SCAN+rVV10", "before_relaxation": {"source": "a calculated one from the Materials Project", "space_group": "P-6m2", "cell": {"a": 3.494, "c": 25.934}, "sites": [["In", "2g", 0, 0, 0.1676], ["Ta", "1a", 0, 0, 0], ["Ta", "2g", 0, 0, 0.3329], ["Se", "2h", "1/3", "2/3", 0.0644], ["Se", "2h", "1/3", "2/3", 0.2681], ["Se", "2h", "1/3", "2/3", 0.3968]]}}, "values": {"formation_energy_eV_per_atom": -0.783, "energy_above_hull_meV_per_atom": 17, "cohesive_energy_eV_per_atom": 5.01, "band_gap_eV": 0.0, "states_at_fermi_level_per_eV_per_atom": 0.29, "unenhanced_sommerfeld_coefficient_mJ_per_K2_per_mol_of_atoms": 0.68, "density_g_per_cm3": 8.35, "volume_Å3_per_atom": 22.53, "magnetic_order": "none", "formation_energy_with_spin_orbit_eV_per_atom": -0.779, "band_gap_with_spin_orbit_eV": 0.0, "states_at_fermi_level_with_spin_orbit_per_eV_per_atom": 0.32, "dimensions_of_bonding": 2, "is_polar": false, "nearest_neighbours_Å": {"Ta–Se": 2.58, "In–Se": 3.21}, "neighbours": {"In": "6 Se (3 at 3.21 and 3 at 3.32 Å) and 6 In at 3.46 Å", "Ta1": "6 Se at 2.60 Å and 6 Ta at 3.46 Å [TaSe₆ trigonal prism]", "Ta2": "6 Se (3 at 2.58 and 3 at 2.61 Å) and 6 Ta at 3.46 Å [TaSe₆ trigonal prism]", "Se1": "3 Ta at 2.60 Å and 3 In at 3.32 Å", "Se2": "3 Ta at 2.61 Å and 3 In at 3.21 Å", "Se3": "3 Ta at 2.58 Å"}, "lowest_mixture_of_other_formulas": [{"formula": "InTaSe2", "space_group": "P-6m2", "share_of_atoms": 0.727, "formation_energy_eV_per_atom": -0.748, "structure_is_from": "the Materials Project"}, {"formula": "TaSe2", "space_group": "P6_3/mmc", "share_of_atoms": 0.273, "formation_energy_eV_per_atom": -0.938, "structure_is_from": "the Materials Project"}], "energy_above_that_mixture_meV_per_atom": 17}, "notes_on_the_results": {"notes": ["The crystal's relaxation moved far from the starting structure.", "Through its 6 Se, In shares faces with 2 Ta, edges with 6 In, and corners with 12 Ta. Through its 6 Se, Ta1 shares faces with 2 In, edges with 6 Ta, and corners with 12 In. Through its 6 Se, Ta2 shares a face with 1 In, edges with 6 Ta, and corners with 6 In.", "The strongest bonds, judged by their lengths, form layers, and the shortest contact between those is Se–Se at 3.64 Å.", "Another structure of this formula, one built by analogy with a form of In₂Ta₃S₆, in space group R32, lies 14 meV per atom below the crystal. That structure has a formation energy of −0.796 eV per atom and 23.4 Å³ per atom, and is listed with 11 atoms in its primitive cell. On its own mesh of k-points, that structure's gap is zero in r²SCAN+rVV10.", "Weak moments appear on a coarse mesh of k-points, but not on the finest."]}, "run_times": {"relaxation_and_ground_state": ["r²SCAN+rVV10 single point, 7 runs: from 15 s (11 atoms, 200 k-points, light settings) to 54 s (22 atoms, 100 k-points, spin-polarised, light settings) on 4 vCPUs (Intel Xeon), summing to 4.2 min.", "r²SCAN+rVV10 single point, 2 runs (22 atoms, 100 k-points, spin-polarised, light settings): 4 to 5 s each on one H100 GPU.", "r²SCAN+rVV10 relaxation (11 atoms, 242 k-points, spin-polarised, 11 steps): 86 s on 16 vCPUs (AMD EPYC).", "r²SCAN+rVV10 relaxation, 2 runs (11 atoms, spin-polarised): 58 s (242 k-points, 2 steps) and 1.8 min (588 k-points, 4 steps) on 4 vCPUs.", "r²SCAN+rVV10 relaxation (11 atoms, 588 k-points, spin-polarised, 4 steps): 5 s on one H100 GPU.", "r²SCAN+rVV10 single point with band energies (11 atoms, 242 k-points, bands at 104 k-points): 37 s on 4 vCPUs (AMD EPYC 9R45).", "r²SCAN+rVV10 single point with density of states (11 atoms, 162 k-points, 1,296-point k-mesh for the density of states): 76 s on 4 vCPUs (Intel Xeon Platinum 8259CL).", "r²SCAN+rVV10+SOC single point with density of states (11 atoms, 162 k-points, 1,296-point k-mesh for the density of states): 50 s on 16 vCPUs (AMD EPYC).", "Together these used 71 vCPU-minutes and 14 s of an H100."]}}